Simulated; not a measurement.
{"formula": "La2Pd4AuP3", "space_group": "P-4m2", "property": "electric field gradients and quadrupole couplings", "method": {"name": "r²SCAN", "program": "dft", "known_error": "These runs use's own PAW data, which differ from the ground state's."}, "notes": ["The gradients are for atoms at rest. Vzz is the tensor's principal value of largest size. A coupling is the size of eQVzz/h, for the isotope's tabulated quadrupole moment Q (Stone, IAEA, INDC(NDS)-0833, 2021). A site's number counts its element's sites in the structure's order.", "Spin–orbit coupling is left out, which can move the gradients at and beside Au. In our tests it moved some heavy elements' by next to nothing, and Bi's in Bi₂Se₃ by over half."], "caution": "Some of these results are doubtful; see the notes after them.", "structure": {"cell": {"a": 4.275, "c": 10.227}, "sites": [["La", "2g", 0, 0.5, 0.2457], ["Pd", "1a", 0, 0, 0], ["Pd", "1b", 0.5, 0.5, 0], ["Pd", "2g", 0, 0.5, 0.6477], ["Au", "1c", 0.5, 0.5, 0.5], ["P", "1d", 0, 0, 0.5], ["P", "2g", 0, 0.5, 0.8745]], "relaxed_in": "r²SCAN", "starting_structure": "a calculated one from the Alexandria database"}, "values": {"sites": {"La": {"Vzz_1e21_V_per_m2": 1.15, "asymmetry": 0.27, "isotope": "139La", "quadrupole_coupling_size_MHz": 5.75, "highest_NQR_line_MHz": 1.22}, "Pd1": {"Vzz_1e21_V_per_m2": null}, "Pd2": {"Vzz_1e21_V_per_m2": null}, "Pd3": {"Vzz_1e21_V_per_m2": null}, "Au": {"Vzz_1e21_V_per_m2": 12.8, "asymmetry": 0.0, "Vzz_axis": "along c", "isotope": "197Au", "quadrupole_coupling_size_MHz": 169, "highest_NQR_line_MHz": 84.4}, "P1": {"Vzz_1e21_V_per_m2": -3.86, "asymmetry": 0.0}, "P2": {"Vzz_1e21_V_per_m2": -0.7, "asymmetry": 0.13}}}, "ground_state": {"method": "r²SCAN", "program": "dft", "energy_above_hull_meV_per_atom": 133, "magnetic_order": "none"}, "notes_on_the_results": {"notes": ["In 10²¹ V/m², Vzz comes out as +2.28 (asymmetry 0.00) at Pd1, +2.04 (asymmetry 0.00) at Pd2 and −7.75 (asymmetry 0.66) at Pd3. That isn't given as a value, since it's what is left of large parts that cancel, on which our codes have disagreed.", "By Löwdin's projections in the DFT code, Au's d orbitals hold 9.70 electrons, and dxy + dx²−y² − (dxz + dyz)/2 − dz² is +0.03, with z along the axis of Vzz. These counts move charge from anions to cations, so they compare only between sites with like neighbours, and to about 0.03 electron. A positive imbalance makes Vzz more positive, but uneven p orbitals, which aren't counted, often outweigh it.", "The gradient at Au is less sure than the known error says. Those of linear gold(I) were 11 to 38% too small, and those of square-planar gold(III) up to 1.9 mm/s off, most of all where the measured one is near zero.", "At La, P1 and P2, a coarser mesh of k-points may change the gradient by up to a quarter, or by 0.04 × 10²¹ V/m² where it is small."]}, "run_times": {"this_property": ["r²SCAN single point with electric field gradients (10 atoms, 2,250 k-points): 1.7 min on 4 vCPUs (Intel Xeon).", "r²SCAN single point with electric field gradients on a coarser k-mesh as a check (10 atoms, 968 k-points): 48 s on 4 vCPUs (Intel Xeon).", "r²SCAN single point (10 atoms, 486 k-points): 55 s on 4 vCPUs (Intel Xeon).", "Together these used 14 vCPU-minutes."]}}